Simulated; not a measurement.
{"property": "hyperfine couplings of a paramagnetic defect, as ESR and ENDOR would see them", "host": "SiGe, ordered as zinc blende (the real alloy is random)", "formula": "SiGe", "defect": "Se on a site of Si", "symbol": "Se_Si", "charge": 1, "spin_S": "1/2", "method": "Every coupling is calculated by DFT, and not measured, in the plane-wave PAW program VASP 6.6.1 (a patched build), with the tensors as in Szász, Hornos, Marsman and Gali (Phys. Rev. B 88, 075202). Each is under its method's name: the screened hybrid HSE06; DD-PBE0, an unscreened hybrid with a share of 1/ε∞ = 0.081 of exact exchange (with ε∞ from HSE06 in our DFT code); the meta-GGA r²SCAN; or the GGA PBEsol. With less exact exchange a trapped carrier tends to spread further. The cell has 216 sites, on r²SCAN's lattice from our DFT code, with the Γ point alone, a cutoff of 280 eV and the PAW files Ge_GW, Se_GW and Si_GW. The starting structure and the spin came from an earlier search over sites, shapes and spins, in r²SCAN and HSE06 in our DFT code. HSE06 relaxed it at that spin, aiming at forces under 0.05 eV/Å. Each method was then made self-consistent at that one structure and spin, from HSE06's orbitals. To show the one k-point's error, which is probably smaller in the hybrids, PBEsol was also run on a 2×2×2 Monkhorst–Pack mesh. It leaves out the frozen core's polarisation at Ge, Se and Si. No quadrupole coupling is given for Ge, as the field gradient there depends too much on the PAW file or on spin–orbit coupling. The calculation is scalar-relativistic, with no spin–orbit coupling, and so has no g shift and no orbital term. It has no vibrations either. Nuclear spins, moments and abundances are from EasySpin's table, after Stone (IAEA INDC(NDS)-0658 and 0650).", "lab_check": "For nuclei other than transition-metal guests' own, the method passed its check against 73 measured couplings of 45 centres: HSE06's median error in a coupling's size was 7%, with 65 within 30%. DD-PBE0's was 7%, r²SCAN's 10% and PBEsol's 19%. HSE06's median error in 16 measured quadrupole couplings' sizes was 8%, and 58 of 71 centres had the point group of their source's model. Signs weren't checked, and many of the measured values were read from abstracts or from others' tables. Another 8 measured centres have no finished calculation.", "known_error": "In tests in HSE06 on a few centres, the largest coupling of the atom with the most spin changed by up to 7% in a cell twice as large (5 centres, in SiC, AlN, Si₃N₄ and HfO₂), by up to 3% with a higher cutoff and finer grids (9 centres), and by under 1% when relaxed further (10). In the first two of those tests, weaker couplings changed by up to 11% and 6%. All of those were at the Γ point. For five more centres in smaller cells of InGaZnO₄, In₂O₃ and ZnO, three of them at a mean-value point, the higher cutoff and finer grids changed none by over 4%. In narrower gaps the spin reaches further, and the errors are larger: for Se⁺ in Si, in PBEsol, 512 sites on a mesh changed the nearest Si's coupling by about 20%, and a weaker one by over a factor of two. Each PAW file was tested on a few small radicals or free ions, against all-electron X2C in PySCF in the same functional, with the coupling's operator by our own code. Each isotope below has VASP's error in a for the worst test with s-like spin, and for the worst with pure p or d spin, whose a comes from polarisation alone, where there was such a test. Those errors are percentages of the all-electron HSE06 value, and a positive one lies on the side away from zero. With p or d spin, much of r²SCAN's and PBEsol's difference from HSE06 in a is this error in the core's treatment, so b and the atoms' spins compare the functionals more fairly. The field gradients weren't tested in that way. Quadrupole couplings of B, Zn, Ga, Ge and In may be somewhat off. Searching 47 defects again, with three times the random moves, found a state that was over 0.1 eV lower at 5 of their 154 stable charges (3%), all in oxides.", "definitions": "Couplings are for H = S·A·I, with the state's whole spin S, and include the sign of the isotope's magnetic moment. The isotropic part a is the contact term. The axial part b is half of the dipolar principal value of largest size, so an axial tensor has a + 2b along its axis and a − b across it. At g = 2, 28.0 MHz splits a line by 1 mT. Vzz is the electric field gradient's principal value of largest size, and η is |Vxx − Vyy|/|Vzz|. In the methods other than HSE06, b and Vzz are from the principal values whose axes lie nearest to HSE06's. An atom's spin is the net spin, in electrons, of all the space that is nearer to it than to any other atom, so a vacancy's is shared among its neighbours. The parts by angular momentum are those within its PAW sphere, which misses much of a diffuse orbital and can take in some of a neighbour's. Places are in Å from the defect's middle. They and the axes are in the Cartesian frame of the primitive cell below. A small v is a vacancy.", "structure_in_HSE06": {"in_words": "One Se lies on a 4-fold site of Si, with 4 Ge at 2.59 to 2.60 Å.", "atoms_as_element_x_y_z_spin": ["Se 0.00 0.00 0.00 0.03", "Ge 1.49 -1.49 1.49 0.13", "Ge 1.51 1.50 -1.50 0.13", "Ge -1.50 -1.51 -1.50 0.13", "Ge -1.50 1.50 1.51 0.13"]}, "spin_on_all_atoms_by_element": {"HSE06": {"Ge": 0.72, "Se": 0.03, "Si": 0.25}, "DD-PBE0": {"Ge": 0.69, "Se": 0.04, "Si": 0.27}, "r²SCAN": {"Ge": 0.72, "Se": 0.03, "Si": 0.26}, "PBEsol": {"Ge": 0.66, "Se": 0.05, "Si": 0.29}, "PBEsol on the mesh": {"Ge": 0.65, "Se": 0.05, "Si": 0.3}}, "isotopes": {"⁷⁷Se": {"I": "1/2", "γ/2π_MHz/T": 8.157, "natural_abundance_percent": 7.63, "tests_on_radicals": {"with s-like spin": {"all_electron_a_in_HSE06_MHz": 1098, "VASP's_error_percent": {"HSE06": 2, "r²SCAN": -3, "PBEsol": 5}}, "with pure p spin": {"all_electron_a_in_HSE06_MHz": -26.3, "VASP's_error_percent": {"HSE06": 36, "r²SCAN": 220, "PBEsol": -86}}, "VASP's_error_in_b_in_HSE06_percent": 2}}, "⁷³Ge": {"I": "9/2", "γ/2π_MHz/T": -1.49, "Q_barn": -0.19, "natural_abundance_percent": 7.73, "tests_on_radicals": {"with s-like spin": {"all_electron_a_in_HSE06_MHz": -209, "VASP's_error_percent": {"HSE06": 1, "r²SCAN": -2, "PBEsol": 1}}, "with pure p spin": {"all_electron_a_in_HSE06_MHz": -60.2, "VASP's_error_percent": {"HSE06": -3, "r²SCAN": -14, "PBEsol": 0}}, "VASP's_error_in_b_in_HSE06_percent": 1}}, "²⁹Si": {"I": "1/2", "γ/2π_MHz/T": -8.465, "natural_abundance_percent": 4.6832, "tests_on_radicals": {"with s-like spin": {"all_electron_a_in_HSE06_MHz": -416, "VASP's_error_percent": {"HSE06": 1, "r²SCAN": -5, "PBEsol": 2}}, "with pure p spin": {"all_electron_a_in_HSE06_MHz": -145, "VASP's_error_percent": {"HSE06": 3, "r²SCAN": -15, "PBEsol": 8}}, "VASP's_error_in_b_in_HSE06_percent": -1}}}, "about_the_shells": "No symmetry was imposed on the runs. The approximate point group has those of the crystal's operations that keep the nearby atoms within 0.07 Å (0.2 Å in a flexible network, if its bonds match), and the main spins and their couplings within 15%, in HSE06 or on a mesh if one was run. Spins and tensors are averaged over it, since the supercell and its k-point often have less symmetry than the defect. Where they split like nuclei by more than that, the group found is too low. A shell is the nuclei of one element that lie about as far from the defect's middle and whose principal values match within about 5% of the largest, by symmetry or by chance. Its values are their mean, and its place, neighbours and axis are those of one of them. Only the defect's own atoms, those with the most spin and the most strongly coupled are given, and none that lies nearly as close to the defect's image in the next cell. The values are for one frozen structure, whose spin can be gathered on fewer atoms than ESR finds. A real centre that hops or tunnels between like distortions shows their average, and one on another of the host's sites may differ.", "approximate_point_group": "Td", "shells": [{"nucleus": "⁷⁷Se", "count": 1, "role": "the defect's own", "place_Å": "0.00 0.00 0.00", "from_the_nearest_atom_with_the_most_spin_Å": 2.59, "neighbours": "4 Ge at 2.59 to 2.60 Å", "spin_on_each_atom": {"HSE06": 0.028, "DD-PBE0": 0.041, "r²SCAN": 0.025, "PBEsol": 0.051, "PBEsol on the mesh": 0.05}, "spin_in_its_sphere_in_HSE06": {"s": 0.061, "p": -0.035, "d": 0.001}, "isotropic_a_MHz": {"HSE06": 2095, "DD-PBE0": 1916, "r²SCAN": 1994, "PBEsol": 1746, "PBEsol on the mesh": 1683}, "axial_b_MHz": {"HSE06": 0.0, "DD-PBE0": 0.0, "r²SCAN": 0.0, "PBEsol": 0.0, "PBEsol on the mesh": 0.0}, "principal_values_in_HSE06_MHz": [2095, 2095, 2095]}, {"nucleus": "⁷³Ge", "count": 4, "role": "the one with the most spin in HSE06", "place_Å": "1.51 1.50 -1.50", "neighbours": "3 Si at 2.38 to 2.39 Å and 1 Se at 2.60 Å", "spin_on_each_atom": {"HSE06": 0.126, "DD-PBE0": 0.116, "r²SCAN": 0.127, "PBEsol": 0.106, "PBEsol on the mesh": 0.106}, "spin_in_its_sphere_in_HSE06": {"s": 0.005, "p": 0.061}, "isotropic_a_MHz": {"HSE06": -13.8, "DD-PBE0": -11.7, "r²SCAN": -13.7, "PBEsol": -9.93, "PBEsol on the mesh": -10.5}, "axial_b_MHz": {"HSE06": -6.32, "DD-PBE0": -5.97, "r²SCAN": -6.53, "PBEsol": -5.44, "PBEsol on the mesh": -5.52}, "principal_values_in_HSE06_MHz": [-26.4, -7.48, -7.48], "axis_of_b_in_HSE06": "0.58 0.58 -0.58"}, {"nucleus": "²⁹Si", "count": 12, "place_Å": "0.00 -5.56 -5.55", "from_the_nearest_atom_with_the_most_spin_Å": 5.92, "neighbours": "4 Ge at 2.40 Å", "spin_on_each_atom": {"HSE06": 0.008, "DD-PBE0": 0.008, "r²SCAN": 0.009, "PBEsol": 0.008, "PBEsol on the mesh": 0.009}, "spin_in_its_sphere_in_HSE06": {"s": 0.001, "p": 0.002}, "isotropic_a_MHz": {"HSE06": -13.2, "DD-PBE0": -13.3, "r²SCAN": -13.7, "PBEsol": -13.7, "PBEsol on the mesh": -13.3}, "axial_b_MHz": {"HSE06": -0.63, "DD-PBE0": -0.64, "r²SCAN": -0.7, "PBEsol": -0.62, "PBEsol on the mesh": -0.65}, "principal_values_in_HSE06_MHz": [-14.5, -12.7, -12.5], "axis_of_b_in_HSE06": "0.72 -0.49 -0.49"}, {"nucleus": "⁷³Ge", "count": 12, "place_Å": "1.39 4.17 -4.17", "from_the_nearest_atom_with_the_most_spin_Å": 3.78, "neighbours": "4 Si at 2.40 Å", "spin_on_each_atom": {"HSE06": 0.009, "DD-PBE0": 0.009, "r²SCAN": 0.009, "PBEsol": 0.009, "PBEsol on the mesh": 0.008}, "spin_in_its_sphere_in_HSE06": {"s": 0.002, "p": 0.002, "d": 0.001}, "isotropic_a_MHz": {"PBEsol": -6.8, "PBEsol on the mesh": -4.61}, "axial_b_MHz": {"HSE06": -0.3, "DD-PBE0": -0.28, "r²SCAN": -0.31, "PBEsol": -0.26, "PBEsol on the mesh": -0.25}, "principal_values_in_HSE06_MHz": [-7.53, -6.79, -6.5], "axis_of_b_in_HSE06": "0.81 0.42 -0.42"}, {"nucleus": "²⁹Si", "count": 12, "place_Å": "2.80 -0.03 -2.80", "from_the_nearest_atom_with_the_most_spin_Å": 2.38, "neighbours": "4 Ge at 2.38 to 2.40 Å", "spin_on_each_atom": {"HSE06": 0.009, "DD-PBE0": 0.009, "r²SCAN": 0.008, "PBEsol": 0.009, "PBEsol on the mesh": 0.011}, "spin_in_its_sphere_in_HSE06": {"s": -0.001, "p": -0.001, "d": 0.002}, "isotropic_a_MHz": {"HSE06": 4.94, "DD-PBE0": 4.03, "r²SCAN": 5.44, "PBEsol": 3.28, "PBEsol on the mesh": 2.35}, "axial_b_MHz": {"HSE06": 0.17, "DD-PBE0": 0.12, "r²SCAN": 0.2, "PBEsol": 0.07, "PBEsol on the mesh": -0.11}, "principal_values_in_HSE06_MHz": [5.28, 4.85, 4.68], "axis_of_b_in_HSE06": "0.71 0.04 -0.71"}, {"nucleus": "⁷³Ge", "count": 12, "place_Å": "6.94 4.16 -4.16", "from_the_nearest_atom_with_the_most_spin_Å": 6.6, "neighbours": "4 Si at 2.40 Å", "spin_on_each_atom": {"HSE06": 0.001, "DD-PBE0": 0.001, "r²SCAN": 0.001, "PBEsol": 0.001, "PBEsol on the mesh": 0.001}, "spin_in_its_sphere_in_HSE06": {"s": 0.001}, "isotropic_a_MHz": {"PBEsol": -3.18, "PBEsol on the mesh": -0.9}, "axial_b_MHz": {"HSE06": 0.0, "DD-PBE0": 0.0, "r²SCAN": 0.0, "PBEsol": 0.0, "PBEsol on the mesh": 0.01}, "principal_values_in_HSE06_MHz": [-2.43, -2.42, -2.41]}, {"nucleus": "⁷³Ge", "count": 12, "place_Å": "4.18 1.39 1.39", "from_the_nearest_atom_with_the_most_spin_Å": 3.93, "neighbours": "4 Si at 2.40 Å", "spin_on_each_atom": {"HSE06": 0.003, "DD-PBE0": 0.003, "r²SCAN": 0.003, "PBEsol": 0.003, "PBEsol on the mesh": 0.004}, "spin_in_its_sphere_in_HSE06": {"s": 0.001}, "isotropic_a_MHz": {"HSE06": -2.08, "DD-PBE0": -1.93, "r²SCAN": -2.1, "PBEsol": -1.75, "PBEsol on the mesh": -2.44}, "axial_b_MHz": {"HSE06": -0.11, "DD-PBE0": -0.1, "r²SCAN": -0.12, "PBEsol": -0.1, "PBEsol on the mesh": -0.13}, "principal_values_in_HSE06_MHz": [-2.3, -2.0, -1.93], "axis_of_b_in_HSE06": "0.77 -0.45 -0.45"}, {"nucleus": "⁷³Ge", "count": 12, "place_Å": "1.39 6.94 -6.93", "from_the_nearest_atom_with_the_most_spin_Å": 7.69, "neighbours": "4 Si at 2.40 Å", "spin_on_each_atom": {"HSE06": 0.003, "DD-PBE0": 0.004, "r²SCAN": 0.003, "PBEsol": 0.004, "PBEsol on the mesh": 0.003}, "spin_in_its_sphere_in_HSE06": {"p": 0.001}, "isotropic_a_MHz": {"HSE06": -1.6, "DD-PBE0": -1.83, "r²SCAN": -1.61, "PBEsol": -1.7, "PBEsol on the mesh": -1.77}, "axial_b_MHz": {"HSE06": -0.1, "DD-PBE0": -0.1, "r²SCAN": -0.11, "PBEsol": -0.1, "PBEsol on the mesh": 0.01}, "principal_values_in_HSE06_MHz": [-1.8, -1.56, -1.44], "axis_of_b_in_HSE06": "0.98 0.13 -0.13"}], "agreement_between_methods": {"about": "Each is against HSE06. The overlap is 1 − Σ|s − s′|/Σ(|s| + |s′|) over all atoms, and is 1 where their spins are the same. The counts and the mean are over the shells above that have a principal value of 5 MHz or more in HSE06, and the mean is of the changes' sizes, in the principal value whose axis lies nearest to that of HSE06's largest.", "DD-PBE0": {"overlap_of_the_atoms'_spins": 0.96, "shells_with_the_same_sign_of_a": "5 of 5", "same_strongest_shell": true, "mean_change_in_the_largest_principal_value_percent": 8}, "r²SCAN": {"overlap_of_the_atoms'_spins": 0.97, "shells_with_the_same_sign_of_a": "5 of 5", "same_strongest_shell": true, "mean_change_in_the_largest_principal_value_percent": 5}, "PBEsol": {"overlap_of_the_atoms'_spins": 0.92, "shells_with_the_same_sign_of_a": "5 of 5", "same_strongest_shell": true, "mean_change_in_the_largest_principal_value_percent": 16}}, "host_crystal": {"space_group": "F-43m", "primitive_cell_Å": ["2.7734 -2.7734 0.0000", "-2.7734 0.0000 -2.7734", "2.7734 2.7734 0.0000"], "supercell_matrix": [[3, 6, 3], [3, 0, 3], [3, 0, -3]], "nearest_image_Å": 16.6}, "run_times": ["a rough start in PBEsol or PBEsol+U, an HSE06 relaxation, and the couplings in HSE06 and then in the three other methods, and in PBEsol on a mesh, in VASP (216 atoms): 3,265 s on 32 vCPUs (Intel Xeon)."]}